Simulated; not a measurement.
{"film": "amorphous In–Zn oxide (In:Zn = 5:1)", "defect": "one added H", "series": "Added H atoms in amorphous In–Zn oxide (In:Zn = 5:1), from site to site", "method": "Plane-wave PAW DFT in our DFT code, at the one k-point (¼, ¼, ¼) and at the film's own fixed lattice. r²SCAN found the structures, with the middle of a smooth cutoff at 330 eV in the searches and then at 540 eV. HSE06, DD-PBE0 and HISS are single points at those structures, at 510 eV. DD-PBE0 has 1/ε∞ = 0.244 of exact exchange, by the film's calculated ε∞, and HISS is a double range-separated hybrid. An even number of electrons was relaxed without spin, and then tested for a lower magnetic state in r²SCAN, but in the hybrids only at saddles with a narrow gap. \"HSE06, relaxed\" is no single point, but has each structure converged again in HSE06. At each charge DFT relaxed starting structures about the site, and for a full shell that stayed there a learned potential proposed more. The lowest form at the site was taken, which needn't be the lowest in the cell. Where hops were searched, it then settled, step by step, into any lower minimum that it reaches with its electrons kept, either over less than 0.2 eV or, if that minimum is no hop away, by a way no higher than its lowest hop. Values are for the settled form unless they say otherwise. H was searched throughout one sphere, of radius 3.5 Å about an O, so its forms lie at different places. At +1 it's a hydroxyl. At −1 it was searched as H⁻ on metal, and separately as a hydroxyl beside two electrons that metals trap within 4.2 Å of the H, and a level takes the lower of those in each method unless it says otherwise. That second search mostly began by drawing two metals together as the O between them made way. It had no learned potential, hops or settling, so how fast its form arises is unknown, and charge 0 wasn't started from it. A hop moves an O or H by over 1.5 Å to another site, or changes what an H is bonded to. It keeps any trapped electrons at every minimum and saddle on its way, and in r²SCAN has a barrier back of at least 0.15 eV. Its barrier is r²SCAN's highest saddle over the start, with no zero-point energy or correction for images. Where it has several, those within 0.1 eV of that one were tested too, and some lower ones, as where its prefactor is large. Its rate adds the waiting time over any of them that lengthens the wait by a quarter or more in some method. An untested one may still be the slowest. A rate is along that one way, and counts no time in any minimum but the start. A hop's end may fall further. A single hop may be undone, so these aren't the activation energies of diffusion. Climbing-image nudged elastic bands (NEBs) ran towards the likeliest neighbouring minima. A saddle was sought at each hump, and any that converged was relaxed down both sides, until saddles, or NEBs with no hump, joined the two ends, or a few rounds had run. The lowest hops found are given, with each sort of end in turn. Rates are from harmonic transition-state theory with quantum modes and no thermal expansion, times Skodje and Truhlar's tunnelling factor for a parabolic barrier. A prefactor is one saddle's rate divided by exp(−barrier/kT), so it includes the zero-point energy, which the barrier leaves out. Every method's rate has r²SCAN's prefactor, in which any other mode within 15 cm⁻¹ of zero counts as 15. The modes are the whole cell's, at the lower cutoff. Structures and charges are r²SCAN's. In, Ga and Zn count as bonded to O within 2.65, 2.35 and 2.5 Å, and to H within 2.45, 2.2 and 2.25. A bond to O is broken or made if it passes that by 0.15 Å on both sides. Coordinates are in Å from the O, the vacant site, the H or the middle of two H.", "film's_making": "The film is modelled by 7 cubic, periodic and stoichiometric cells of 174 atoms, with no surface and no hydrogen of their own. A learned potential cooled each from a melt, at 30 K/ps from 1,900 to 700 K, at no pressure. Most compositions were cooled more slowly, but those like this one then tend to crystallise. 1 more of this film's cells was dropped for beginning to crystallise. r²SCAN relaxed the cells to zero pressure, though a cube keeps a shear stress of about 1 GPa, and aged them: it put a vacancy (neutral, and +2) or a proton at each O, or a hydride beside each metal atom, relaxed, undid that and relaxed again, and kept any form that was over 0.04 eV lower with no O–O or metal–metal bond. A wider search can still find lower ones. A sputtered or ALD film isn't made so, and its structure may differ.", "known_errors": "At 34 sites r²SCAN's search was repeated with twice the effort and another seed. Of their 50 lowest barriers, 37 stayed within 0.05 eV. The rest moved by a median of 24%, and three several-fold, mostly as the defect began in another form. At the full cutoff and with opposite finite differences, 12 hops' r²SCAN prefactors moved by 0.08 of a decade (root mean square; 20%), but the harmonic approximation itself wasn't tested. Converged again in cells eight times as large, in r²SCAN at the lower cutoff, 61 barriers moved by 0.10 eV (root mean square; 12% of their mean), and most where the defect rearranges the film widely. Nine more had saddles whose filled level lay over r²SCAN's conduction edge or within 0.3 eV of it, and at least four of those ionised. Even with their electrons kept at the defect, the nine fell by 25% on average (17% in HSE06 at those structures), and two by over 75%. At the same structures, 31 r²SCAN barriers differed in VASP by 0.05 eV (root mean square; 6%). Against the RPA at the same structures, 36 barriers of defects with H were on average 12% lower in r²SCAN, and 7 to 8% in HSE06 and DD-PBE0, while HISS's scattered by 12%. For 24 of bare vacancies, the root mean square difference was 5% in HSE06 and DD-PBE0, 10% in r²SCAN and 14% in HISS. ", "lab_check": "We found no measurement of single hops in a film, or of H⁻'s, so only H⁺'s long-range diffusion was tested. For H⁺ in crystalline In₂O₃, HSE06's diffusivity at 450 °C was 6 times the measured one, within our bar of 30 times, but its activation energy was 44% (0.21 eV) too high, which misses our bar of 25%. In amorphous InGaZnO₄, HSE06's diffusivity (a geometric mean of eight cells) was off from four measured ones by a factor of 12 (from the logarithms' root mean square), within the bar of 30, being about 12 times too low at 100 °C and 19 times too high at 400. Its activation energy was 54% (0.44 eV) over the slope through those four, which misses the bar of 25%, and the other methods' were 46 to 68% over. The search was widened after the first comparison, in which HSE06 had a factor of 14 and 61%. The four are from one study, by way of a later paper's figure, of films rich in H whose ratio we took to be 1:1:1, and don't lie on one line: deuterium's slope up to 200 °C is 0.89 eV, and H's from 300 °C is 1.29. In crystalline ZnO, where we set no bar as measured slopes disagree, HSE06's diffusivity at 300 °C was about 85 times two measured ones, which traps may lower. Models of films' anneals and transistors' drift that were built on like calculations have missed their tests against measurements.", "cell": {"atoms": "In60 Zn12 O102", "side_Å": 13.25, "film's_density_g/cm³": 6.63}, "site": "cell 4, site 76, an O that was chosen at random, apart from its cell's others", "charges": [{"charge": "+1", "start": {"hydrogen_is": "a hydroxyl", "hydrogen": [{"nearest_O_Å": 0.981, "next_O_Å": 1.88, "between_those_O_Å": 2.73, "nearest_O's_metals": "In at 2.16 Å (6 O), In at 2.25 Å (5 O)", "Bader_charge_e": 0.58}]}, "search": "20 relaxations at neighbouring places, 33 NEBs and 41 saddles", "hops": [{"hop": "the proton moves to another O", "saddles_on_the_way": 2, "H_moves_Å": [3.59], "film's_change": {"furthest_move": "O by 1.11 Å", "move_over_0.5_Å": "2 O", "bonds_broken": "1 In–O", "bonds_made": "3 In–O"}, "saddle": {"its_unstable_mode_moves_most": "H", "hydrogen": [{"nearest_O_Å": 1.194, "next_O_Å": 1.28, "between_those_O_Å": 2.42, "nearest_O's_metals": "Zn at 1.96 Å (4 O), In at 2.17 Å (6 O), In at 2.28 Å (6 O)", "Bader_charge_e": 0.57}], "atoms_within_3.5_Å_of_the_moving_H_xyz": "H 0.00 0.00 0.00; O -0.04 -1.00 0.65; O 0.36 1.19 -0.30; In 1.70 0.35 1.24; Zn -1.60 -0.59 -1.64; In -1.45 1.62 1.01; O 0.29 -1.28 -2.03; Zn 1.06 -2.17 -0.46; O 0.05 1.15 2.49; O -2.34 1.13 -0.98; In -0.78 -1.05 2.69; O 2.83 -1.16 0.10; O -2.54 -0.05 1.76; In -0.80 2.58 -1.70", "imaginary_wavenumber_cm⁻¹": 1088}, "end": {"hydrogen_is": "a hydroxyl", "hydrogen": [{"nearest_O_Å": 0.967, "next_O_Å": 2.36, "between_those_O_Å": 2.81, "nearest_O's_metals": "Zn at 2.02 Å (4 O), In at 2.18 Å (6 O), In at 2.29 Å (6 O)", "Bader_charge_e": 0.54}]}, "end_over_the_start_eV": {"r²SCAN": 0.75, "HSE06": 0.83, "DD-PBE0": 0.82, "HISS": 0.86, "HSE06, relaxed": 0.81}, "barrier_eV": {"r²SCAN": 0.99, "HSE06": 1.02, "DD-PBE0": 1.03, "HISS": 1.09, "HSE06, relaxed": 1.03}, "barrier's_range_across_methods": {"eV": 0.1, "percent_of_their_mean": 10}, "zero-point_change_eV": -0.12, "rates": {"100 °C": {"prefactor_THz": 500.0, "log10_of_the_rate_per_second": {"r²SCAN": 1.4, "HSE06": 0.9, "DD-PBE0": 0.8, "HISS": 0.0, "HSE06, relaxed": 0.8}, "range_in_decades": 1.3, "H's_rate_over_D's": 4.8}, "250 °C": {"prefactor_THz": 140.0, "log10_of_the_rate_per_second": {"r²SCAN": 4.6, "HSE06": 4.3, "DD-PBE0": 4.3, "HISS": 3.7, "HSE06, relaxed": 4.2}, "range_in_decades": 1.0, "H's_rate_over_D's": 3.0}, "400 °C": {"prefactor_THz": 71.0, "log10_of_the_rate_per_second": {"r²SCAN": 6.5, "HSE06": 6.2, "DD-PBE0": 6.2, "HISS": 5.7, "HSE06, relaxed": 6.1}, "range_in_decades": 0.7, "H's_rate_over_D's": 2.4}}}, {"hop": "the proton moves to another O", "saddles_on_the_way": 1, "H_moves_Å": [2.29], "film's_change": {"furthest_move": "O by 0.78 Å", "move_over_0.5_Å": "1 O", "bonds_made": "1 In–O"}, "saddle": {"its_unstable_mode_moves_most": "H", "hydrogen": [{"nearest_O_Å": 1.124, "next_O_Å": 1.44, "between_those_O_Å": 2.48, "nearest_O's_metals": "In at 2.19 Å (5 O), In at 2.19 Å (5 O), In at 2.27 Å (5 O)", "Bader_charge_e": 0.6}], "atoms_within_3.5_Å_of_the_moving_H_xyz": "H 0.00 0.00 0.00; O 0.90 0.67 -0.12; O -0.70 -1.21 -0.36; In 0.65 -0.47 -1.97; In 1.80 0.19 1.81; O -1.12 0.33 -2.57; O 0.75 -1.52 2.35; In -0.40 -2.82 1.06; In -2.71 -0.61 -1.68; In 2.14 2.55 -0.38; O 0.49 1.01 3.24; O -3.47 0.23 0.15", "imaginary_wavenumber_cm⁻¹": 746}, "end": {"hydrogen_is": "a hydroxyl", "hydrogen": [{"nearest_O_Å": 0.971, "next_O_Å": 2.55, "between_those_O_Å": 3.01, "nearest_O's_metals": "In at 2.23 Å (5 O), In at 2.24 Å (5 O), In at 2.28 Å (5 O)", "Bader_charge_e": 0.59}]}, "end_over_the_start_eV": {"r²SCAN": 0.88, "HSE06": 1.01, "DD-PBE0": 1.0, "HISS": 1.12, "HSE06, relaxed": 1.0}, "barrier_eV": {"r²SCAN": 1.31, "HSE06": 1.45, "DD-PBE0": 1.45, "HISS": 1.64, "HSE06, relaxed": 1.44}, "barrier's_range_across_methods": {"eV": 0.32, "percent_of_their_mean": 22}, "zero-point_change_eV": -0.15, "rates": {"100 °C": {"prefactor_THz": 1800.0, "log10_of_the_rate_per_second": {"r²SCAN": -2.5, "HSE06": -4.3, "DD-PBE0": -4.3, "HISS": -6.8, "HSE06, relaxed": -4.2}, "range_in_decades": 4.3, "H's_rate_over_D's": 3.8}, "250 °C": {"prefactor_THz": 530.0, "log10_of_the_rate_per_second": {"r²SCAN": 2.1, "HSE06": 0.8, "DD-PBE0": 0.8, "HISS": -1.0, "HSE06, relaxed": 0.8}, "range_in_decades": 3.1, "H's_rate_over_D's": 2.6}, "400 °C": {"prefactor_THz": 290.0, "log10_of_the_rate_per_second": {"r²SCAN": 4.6, "HSE06": 3.6, "DD-PBE0": 3.6, "HISS": 2.2, "HSE06, relaxed": 3.7}, "range_in_decades": 2.4, "H's_rate_over_D's": 2.2}}}, {"hop": "the proton moves to another O", "saddles_on_the_way": 1, "H_moves_Å": [2.93], "film's_change": {"furthest_move": "O by 0.83 Å", "move_over_0.5_Å": "4 O", "bonds_made": "1 In–O"}, "saddle": {"its_unstable_mode_moves_most": "H", "hydrogen": [{"nearest_O_Å": 1.253, "next_O_Å": 1.27, "between_those_O_Å": 2.45, "nearest_O's_metals": "Zn at 1.94 Å (4 O), In at 2.11 Å (6 O), In at 2.14 Å (5 O)", "Bader_charge_e": 0.6}], "atoms_within_3.5_Å_of_the_moving_H_xyz": "H 0.00 0.00 0.00; O 0.51 -0.03 -1.14; O -0.80 -0.41 0.89; In -0.99 -1.52 -1.06; In -1.10 1.38 2.01; O 0.88 -2.56 -0.12; O -1.51 2.25 0.17; In 2.33 -1.15 -0.92; Zn 0.55 1.06 -2.75; O 2.99 0.08 0.58; O -2.76 -0.39 -1.73; In -1.68 -2.25 1.80; O 0.27 2.78 -1.83", "imaginary_wavenumber_cm⁻¹": 1348}, "end": {"hydrogen_is": "a hydroxyl", "hydrogen": [{"nearest_O_Å": 0.983, "next_O_Å": 2.12, "between_those_O_Å": 3.0, "nearest_O's_metals": "Zn at 1.97 Å (4 O), In at 2.17 Å (6 O), In at 2.23 Å (5 O)", "Bader_charge_e": 0.62}]}, "end_over_the_start_eV": {"r²SCAN": 0.19, "HSE06": 0.29, "DD-PBE0": 0.28, "HISS": 0.35, "HSE06, relaxed": 0.28}, "barrier_eV": {"r²SCAN": 1.38, "HSE06": 1.41, "DD-PBE0": 1.41, "HISS": 1.5, "HSE06, relaxed": 1.39}, "barrier's_range_across_methods": {"eV": 0.13, "percent_of_their_mean": 9}, "zero-point_change_eV": -0.13, "rates": {"100 °C": {"prefactor_THz": 1400.0, "log10_of_the_rate_per_second": {"r²SCAN": -3.5, "HSE06": -3.8, "DD-PBE0": -3.9, "HISS": -5.2, "HSE06, relaxed": -3.6}, "range_in_decades": 1.7, "H's_rate_over_D's": 9.5}, "250 °C": {"prefactor_THz": 210.0, "log10_of_the_rate_per_second": {"r²SCAN": 1.0, "HSE06": 0.8, "DD-PBE0": 0.8, "HISS": -0.2, "HSE06, relaxed": 1.0}, "range_in_decades": 1.2, "H's_rate_over_D's": 3.8}, "400 °C": {"prefactor_THz": 93.0, "log10_of_the_rate_per_second": {"r²SCAN": 3.6, "HSE06": 3.4, "DD-PBE0": 3.4, "HISS": 2.7, "HSE06, relaxed": 3.6}, "range_in_decades": 0.9, "H's_rate_over_D's": 2.7}}}]}, {"charge": "−1", "start": {"hydrogen_is": "H on metal", "hydrogen": [{"nearest_O_Å": 2.382, "its_metals": "In at 1.81 Å (5 O), In at 2.13 Å (5 O)", "Bader_charge_e": -0.45}]}, "search": "22 relaxations at neighbouring places, 11 NEBs and 20 saddles", "ionising": "It can give electrons to the conduction band, as it becomes a hydroxyl. In r²SCAN the lowest such way found has its top 0.44 eV over the start. That is only an upper bound, and has no rate, since the band lies well over its true edge at this k-point. That way is lower than any hop that was found at this charge, so in r²SCAN it would probably ionise first.", "hops": [{"hop": "H moves among the metals", "saddles_on_the_way": 1, "H_moves_Å": [2.99], "film's_change": {"furthest_move": "O by 1.36 Å", "move_over_0.5_Å": "2 O", "bonds_broken": "1 In–O", "bonds_made": "2 In–O"}, "saddle": {"its_unstable_mode_moves_most": "H", "hydrogen": [{"nearest_O_Å": 2.304, "its_metals": "In at 1.95 Å (5 O), In at 1.95 Å (5 O)", "Bader_charge_e": -0.44}], "atoms_within_3.5_Å_of_the_moving_H_xyz": "H 0.00 0.00 0.00; In -0.50 -0.25 1.87; In 1.20 1.39 -0.65; O 1.16 -0.39 -1.95; O -0.65 -2.11 0.69; O 1.19 1.37 1.45; In 1.26 -2.04 -0.66; O -2.37 0.18 0.80; O -0.51 2.02 -1.82; In -0.64 0.24 -2.90; O 2.82 -1.17 0.49; In -2.64 -1.71 -0.23; O -1.85 -1.34 -2.30; O 1.32 -1.29 2.85", "imaginary_wavenumber_cm⁻¹": 60}, "end": {"hydrogen_is": "H on metal", "hydrogen": [{"nearest_O_Å": 2.34, "its_metals": "In at 1.83 Å (4 O), In at 2.37 Å (5 O), In at 2.39 Å (5 O)", "Bader_charge_e": -0.45}]}, "end_over_the_start_eV": {"r²SCAN": -0.07, "HSE06": -0.09, "DD-PBE0": -0.09, "HISS": -0.09, "HSE06, relaxed": -0.09}, "barrier_eV": {"r²SCAN": 0.47, "HSE06": 0.46, "DD-PBE0": 0.46, "HISS": 0.52, "HSE06, relaxed": 0.47}, "barrier's_range_across_methods": {"eV": 0.06, "percent_of_their_mean": 12}, "zero-point_change_eV": -0.01, "rates": {"100 °C": {"prefactor_THz": 8.0, "log10_of_the_rate_per_second": {"HSE06": 6.7, "DD-PBE0": 6.7, "HISS": 5.9, "HSE06, relaxed": 6.5}, "range_in_decades": 0.8, "H's_rate_over_D's": 1.0}, "250 °C": {"prefactor_THz": 8.0, "log10_of_the_rate_per_second": {"HSE06": 8.5, "DD-PBE0": 8.5, "HISS": 7.9, "HSE06, relaxed": 8.4}, "range_in_decades": 0.6, "H's_rate_over_D's": 1.0}, "400 °C": {"prefactor_THz": 8.0, "log10_of_the_rate_per_second": {"HSE06": 9.5, "DD-PBE0": 9.4, "HISS": 9.0, "HSE06, relaxed": 9.4}, "range_in_decades": 0.4, "H's_rate_over_D's": 1.0}}, "notes": ["At the saddle, in r²SCAN, the highest filled level lies over the conduction edge or within 0.3 eV of it, so in a larger cell the band may take its electrons."]}, {"hop": "H moves among the metals", "saddles_on_the_way": 1, "H_moves_Å": [1.9], "film's_change": {"furthest_move": "O by 1.46 Å", "move_over_0.5_Å": "3 O", "bonds_broken": "1 In–O", "bonds_made": "2 In–O and 1 Zn–O"}, "saddle": {"its_unstable_mode_moves_most": "O", "hydrogen": [{"nearest_O_Å": 2.291, "its_metals": "In at 1.86 Å (4 O), In at 2.07 Å (5 O), In at 2.31 Å (6 O)", "Bader_charge_e": -0.43}], "moving_O's_metals": "In at 2.04 Å (5 O), In at 2.10 Å (5 O), In at 2.13 Å (6 O)", "atoms_within_3.5_Å_of_the_moving_O_xyz": "O 0.00 0.00 0.00; In -0.07 -0.11 -2.04; In -0.63 1.93 0.53; In 1.49 -1.28 0.83; H -1.17 -1.60 -1.14; In -1.95 -1.82 0.54; O 0.79 -0.43 2.69; O -0.25 2.40 -1.51; O -2.12 0.90 1.68; O 0.93 2.32 1.81; O 3.09 -0.44 -0.20; O 1.41 -2.66 -0.86; O -0.09 -2.77 1.49; Zn 2.83 1.05 -1.28; O 1.83 0.30 -2.84", "imaginary_wavenumber_cm⁻¹": 84}, "end": {"hydrogen_is": "H on metal", "hydrogen": [{"nearest_O_Å": 2.399, "its_metals": "In at 1.80 Å (4 O), In at 2.02 Å (4 O)", "Bader_charge_e": -0.44}]}, "end_over_the_start_eV": {"r²SCAN": 0.13, "HSE06": 0.18, "DD-PBE0": 0.18, "HISS": 0.26, "HSE06, relaxed": 0.18}, "barrier_eV": {"r²SCAN": 0.49, "HSE06": 0.51, "DD-PBE0": 0.51, "HISS": 0.59, "HSE06, relaxed": 0.49}, "barrier's_range_across_methods": {"eV": 0.1, "percent_of_their_mean": 20}, "zero-point_change_eV": -0.02, "rates": {"100 °C": {"prefactor_THz": 51.0, "log10_of_the_rate_per_second": {"r²SCAN": 7.1, "HSE06": 6.9, "DD-PBE0": 6.9, "HISS": 5.8, "HSE06, relaxed": 7.1}, "range_in_decades": 1.4, "H's_rate_over_D's": 1.0}, "250 °C": {"prefactor_THz": 51.0, "log10_of_the_rate_per_second": {"r²SCAN": 9.0, "HSE06": 8.8, "DD-PBE0": 8.8, "HISS": 8.1, "HSE06, relaxed": 9.0}, "range_in_decades": 1.0, "H's_rate_over_D's": 1.0}, "400 °C": {"prefactor_THz": 51.0, "log10_of_the_rate_per_second": {"r²SCAN": 10.0, "HSE06": 9.9, "DD-PBE0": 9.9, "HISS": 9.3, "HSE06, relaxed": 10.1}, "range_in_decades": 0.8, "H's_rate_over_D's": 1.0}}}]}], "note_on_the_runs": "A run of rough relaxations has up to four, with the time of all and the steps of the longest.", "run_times": ["rough r²SCAN relaxations of a search, in our DFT code, 12 runs (175 atoms): 108 to 653 s each on 8 vCPUs (AMD EPYC).", "rough r²SCAN bands, with their saddles and descents, in our DFT code, 44 runs (175 atoms): 121 to 3,032 s each on 8 vCPUs (AMD EPYC, Intel Xeon).", "r²SCAN saddle search and single point, in our DFT code, 6 runs (175 atoms): 233 to 483 s each on 8 vCPUs (AMD EPYC).", "single points in HSE06, DD-PBE0, HISS, with the search for lower states, in our DFT code, 10 runs (175 atoms): 37 to 75 s each on one H200.", "HSE06 saddle search and single point, in our DFT code, 5 runs (175 atoms): 29 to 37 s each on one H200.", "r²SCAN relaxation and single point, in our DFT code, 5 runs (175 atoms): 163 to 236 s each on 8 vCPUs (AMD EPYC).", "HSE06 relaxation and single point, in our DFT code, 5 runs (175 atoms): 20 to 25 s each on one H200.", "the whole cell's rough r²SCAN force constants, by finite differences, in our DFT code, 7 runs (175 atoms): 197 to 214 s each on one H200."]}